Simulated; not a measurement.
{"formula": "LaS", "space_group": "Fm-3m", "property": "the optical frequencies, with the atoms that move in each", "method": {"name": "lattice dynamics at Γ, starting from the crystal as relaxed in revPBE+D3", "program": "our DFT code", "run_in": "revPBE+D3", "as_run": ["Our DFT code calculated the vibrations at Γ by perturbation theory in revPBE+D3, for the relaxed crystal."], "in_general": "The harmonic frequencies at the zone centre of the primitive cell are calculated in the ground state's own method and magnetic order, for a metal or an insulator. They leave out the longitudinal shift, anharmonicity and the rest of the zone, so they can't show that a crystal is stable. Against 15 or more crystals' measurements, r²SCAN's and HSE06's highest frequency was typically 2 or 3% off, more if soft. Our DFT code gives the force constants, or VASP the forces on displaced atoms, from which our own scripts take them. The scripts impose the crystal's symmetry and the acoustic sum rule, and find the modes."}, "notes": ["Our DFT code calculated the vibrations at Γ by perturbation theory in revPBE+D3, for the relaxed crystal."], "values": {"lowest_optical_vibration_at_Γ_in_cm⁻¹": 273, "highest_vibration_at_Γ_without_the_longitudinal_shift_in_cm⁻¹": 273}, "structure": {"cell": {"a": 5.793}, "sites": [["La", "4a", 0, 0, 0], ["S", "4b", 0.5, 0.5, 0.5]], "relaxed_in": "revPBE+D3", "starting_structure": "a measured one from the Crystallography Open Database"}, "notes_on_the_results": {"notes": ["Optical vibrations at Γ in cm⁻¹: 273 (×3). Its kinetic energy is 81% S and 19% La.", "Each element's frequency in cm⁻¹, if one of its atoms moved in every primitive cell, all in step, with the other atoms held, as a root mean square over sites and directions: La 118 and S 246. The root mean square of all the frequencies at Γ, with the three acoustic ones as zero, is 193 cm⁻¹."]}, "run_times": {"this_calculation": ["Our DFT code, revPBE+D3 DFPT Γ-point phonons with their ground state (2 atoms, 16×16×16 k-mesh): 18 s on 4 vCPUs (Intel Xeon)."]}}